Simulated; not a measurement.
{"material": "amorphous SiO₂/largely crystalline HfO₂ with an oxide layer of 50% Ge and 50% Lu", "family": "dipole layers between amorphous silica and largely crystalline hafnia", "design": {"dopant": "Ge", "codopant": "Lu", "share": 50}, "added_cations_1e14_per_cm2": {"Ge": 3.63, "Lu": 3.63}, "method": "Learned potentials made this structure. NEP89 quenched the two films, and PET-MAD relaxed them, and then, with every mass set to 25 u, melted the middle of the stack at 5000 K, held it at 3200 K for 4.5 ps, cooled it to 1400 K in 9 ps and then to 100 K, and relaxed it. r²SCAN at 500 eV (PAW, Γ point, dipole correction) then relaxed it for up to 12 steps, towards 0.12 eV/Å. Atoms tagged 0 stayed where the potentials put them, and those tagged 2 moved as one body. The undoped stacks' and crystalline oxides' values were calculated beforehand in the DFT code, with the same PAW files. A threshold shift is the vacuum step of a blank, which is the same stack with a layer of HfO₂, less this stack's.", "check_against_measurements": "This method missed its check: for six elements, differences between mean shifts were 0.32 V off, where 0.25 was allowed and predicting no change gives 0.44. That supports a large change's direction, and not its size. The other quantities are unchecked. No measured shift was compared for Ge. No measured shift was compared for Lu.", "limits": "There is no silicon channel, gate metal or fixed charge, and the layer was put at the interface by hand. The potentials have no explicit long-range electrostatics. PET-MAD's energies favour large dipoles more than r²SCAN's do, so it probably exaggerates differences between layers. The slab's free faces can set its gap. The melt's height is fixed by an assumed volume for each oxide, which the added thickness mostly repeats.", "note": "This is one small glass. Its step scatters from glass to glass by 0.6 to 1.2 V, depending on the layer, so only the mean of many is a prediction. A state's shares are as the DFT code divides it among the atoms, and another division would give other shares.", "zero_of_the_shifts": "The blank only adds HfO₂ to HfO₂, which should shift nothing, yet its vacuum step lies 0.26 ± 0.05 V from that of the stack with no layer, for an unknown cause. So the zero of these shifts is unsure by about that much, and those from the blank were mostly more negative than the measured ones. This layer's mean shift is negative from the blank and positive from the stack with no layer, so the calculation doesn't show which way it moves a threshold.", "threshold_shift_of_all_cells_V": {"mean": -0.124, "standard_error": 0.075, "cells": 124, "mean_from_the_stack_with_no_layer": 0.142}, "r2SCAN": {"vacuum_step_hafnia_less_silica_eV": -1.521, "slab_gap_eV": 4.482, "highest_filled_state_shares": {"O": 0.95, "Si": 0.0, "Hf": 0.04, "Lu": 0.01, "Ge": 0.0}, "lowest_empty_state_shares": {"O": 0.46, "Si": 0.01, "Hf": 0.47, "Lu": 0.03, "Ge": 0.04}, "threshold_shift_V": -0.403, "largest_force_left_eV_per_angstrom": 0.106, "dopants": {"Ge": {"effective_coordination_number": 3.96, "oxygen_bond_angstrom": 1.751, "share_of_its_oxygens_on_Si": 0.56, "share_of_its_oxygens_on_Hf": 0.31}, "Lu": {"effective_coordination_number": 4.84, "oxygen_bond_angstrom": 2.168, "share_of_its_oxygens_on_Si": 0.18, "share_of_its_oxygens_on_Hf": 0.71}}, "Si_O_Si_bridges": 42, "oxygens_on_one_Si": 12, "O_O_bonds": 0}, "structure_from_the_learned_potentials": {"cell_angstrom": [10.5, 10.5, 29.0], "elements": "O O O O O Si O Si O O O O Si O Si O Si O Si O O O O Si O Si Si Si O Si O O O Si O Si Si O Si Si O O Si O O Si O Si O O O O O O O Si Si O O O O Si O O O O O O Si O O Si O O O O Hf O Hf Hf Hf Hf O O O O O O O Hf O O O O O O Hf O Hf Hf O O O O O O Hf O O O O Hf O Hf O O O Hf O Hf O O O O Hf O O O O O Hf Hf Hf O O Hf Hf O O Hf O Hf Hf Hf O Lu Ge O O O O Ge O O O O Lu O O O Lu Ge Ge O Lu O", "tags": "1110100010101001100111111110100100011111110100100011001110100000010000101121112222212122212111212212111121221121212122222211221222121111121121121111111111111111111111", "positions_angstrom": [[4.805, 0.996, 10.744], [2.824, 7.688, 9.854], [5.669, 4.663, 12.092], [7.817, 4.798, 7.955], [0.95, 2.267, 12.305], [1.522, 1.25, 6.205], [5.402, 3.393, 7.698], [4.64, 0.647, 6.336], [6.348, 9.42, 13.014], [2.52, 8.545, 5.385], [4.295, 4.509, 9.742], [1.077, 5.396, 6.685], [4.679, 0.098, 9.383], [9.558, 6.74, 7.917], [8.636, 4.002, 6.799], [9.591, 0.692, 9.079], [3.898, 7.41, 11.05], [3.071, 0.876, 6.091], [10.462, 2.067, 8.558], [3.714, 8.527, 12.22], [1.013, 8.598, 13.477], [7.559, 7.071, 9.352], [2.886, 0.962, 13.337], [9.222, 5.519, 11.825], [7.9, 9.447, 10.485], [10.29, 8.375, 12.466], [6.747, 8.31, 10.021], [1.106, 8.886, 6.102], [7.844, 5.921, 12.559], [4.436, 5.568, 5.703], [0.708, 10.421, 5.642], [0.22, 2.88, 9.934], [4.964, 9.688, 5.702], [10.241, 6.297, 6.497], [1.336, 2.779, 5.599], [7.703, 9.477, 13.906], [4.238, 4.574, 11.357], [5.718, 9.364, 9.351], [1.523, 1.817, 13.712], [9.207, 10.458, 10.513], [3.463, 5.963, 11.654], [9.209, 5.244, 10.217], [2.011, 4.146, 6.231], [9.128, 1.351, 11.443], [1.316, 8.785, 7.729], [4.153, 4.334, 8.183], [5.3, 1.814, 13.614], [5.995, 3.208, 6.174], [0.04, 7.7, 5.719], [4.352, 5.691, 7.324], [10.332, 9.448, 11.198], [7.412, 8.788, 15.363], [7.597, 3.036, 6.068], [9.241, 5.176, 5.83], [3.096, 10.177, 9.32], [10.153, 2.638, 11.455], [6.414, 5.525, 13.266], [9.753, 3.099, 7.54], [8.121, 0.538, 14.027], [5.626, 4.54, 5.309], [3.855, 8.33, 7.624], [4.02, 8.399, 5.994], [4.667, 7.1, 5.258], [5.421, 1.825, 5.57], [1.115, 1.322, 7.75], [5.546, 7.436, 10.824], [2.792, 3.655, 7.585], [5.012, 0.698, 7.92], [2.661, 8.774, 8.646], [3.067, 4.83, 5.19], [3.494, 3.23, 11.843], [8.626, 5.834, 8.885], [2.501, 8.118, 19.532], [4.111, 9.337, 14.718], [2.281, 1.906, 23.809], [5.332, 8.092, 17.144], [4.107, 9.309, 19.816], [9.28, 5.329, 19.946], [7.531, 8.304, 23.382], [2.279, 5.718, 22.287], [0.53, 8.305, 23.385], [0.531, 3.054, 23.384], [7.531, 6.831, 21.994], [2.375, 0.151, 20.164], [0.53, 9.556, 21.8], [2.358, 0.343, 16.242], [0.531, 1.582, 21.995], [5.781, 7.159, 23.808], [0.531, 4.305, 21.802], [5.908, 6.6, 18.438], [9.278, 9.598, 23.756], [0.528, 2.481, 17.813], [2.276, 5.327, 20.183], [4.15, 5.543, 18.144], [9.279, 1.906, 23.808], [9.088, 0.137, 20.071], [4.031, 8.304, 23.385], [7.529, 1.581, 21.994], [5.717, 1.302, 18.343], [5.78, 5.717, 22.286], [7.211, 5.025, 18.05], [5.875, 0.493, 16.315], [4.119, 2.286, 17.396], [5.813, 5.402, 20.188], [2.28, 7.157, 23.811], [0.602, 0.009, 18.399], [5.779, 0.468, 22.284], [9.28, 7.157, 23.81], [7.56, 2.388, 17.972], [9.367, 8.063, 20.121], [4.028, 4.304, 21.803], [0.622, 9.039, 19.71], [7.53, 9.555, 21.798], [2.104, 9.192, 15.041], [4.028, 9.554, 21.801], [5.763, 0.233, 20.178], [2.278, 9.599, 23.759], [2.279, 0.469, 22.285], [0.53, 6.832, 21.995], [9.28, 0.469, 22.283], [5.78, 1.908, 23.809], [5.779, 4.349, 23.76], [9.361, 2.844, 19.767], [5.755, 8.064, 19.869], [7.53, 3.053, 23.385], [4.03, 1.582, 21.995], [4.077, 10.451, 18.242], [4.03, 6.83, 21.998], [7.528, 4.304, 21.801], [2.277, 4.348, 23.761], [7.524, 3.848, 19.674], [9.28, 5.718, 22.286], [7.666, 9.024, 19.807], [2.19, 7.617, 16.072], [9.316, 5.292, 16.486], [2.353, 1.13, 18.208], [4.001, 4.203, 19.675], [9.28, 4.347, 23.758], [2.442, 2.834, 19.512], [9.384, 1.228, 18.377], [5.781, 9.599, 23.758], [0.677, 3.915, 19.643], [9.371, 6.415, 18.227], [4.03, 3.053, 23.386], [0.849, 5.077, 18.005], [2.268, 6.72, 17.937], [4.959, 8.463, 13.455], [8.886, 8.631, 13.247], [6.63, 4.695, 14.61], [10.232, 6.779, 12.032], [7.226, 10.123, 18.141], [6.452, 9.359, 16.691], [5.657, 2.912, 19.661], [9.629, 3.985, 12.238], [7.735, 7.569, 18.2], [5.527, 6.838, 13.711], [7.691, 3.981, 16.167], [9.313, 2.82, 15.326], [9.242, 0.362, 16.578], [0.472, 0.693, 14.329], [0.484, 3.886, 16.185], [9.404, 1.088, 15.048], [4.258, 1.706, 12.277], [0.337, 7.714, 18.13], [4.172, 1.256, 15.356], [1.847, 2.96, 14.798]]}, "structure_after_r2SCAN": {"cell_angstrom": [10.5, 10.5, 29.0], "elements": "O O O O O Si O Si O O O O Si O Si O Si O Si O O O O Si O Si Si Si O Si O O O Si O Si Si O Si Si O O Si O O Si O Si O O O O O O O Si Si O O O O Si O O O O O O Si O O Si O O O O Hf O Hf Hf Hf Hf O O O O O O O Hf O O O O O O Hf O Hf Hf O O O O O O Hf O O O O Hf O Hf O O O Hf O Hf O O O O Hf O O O O O Hf Hf Hf O O Hf Hf O O Hf O Hf Hf Hf O Lu Ge O O O O Ge O O O O Lu O O O Lu Ge Ge O Lu O", "tags": "1110100010101001100111111110100100011111110100100011001110100000010000101121112222212122212111212212111121221121212122222211221222121111121121121111111111111111111111", "positions_angstrom": [[4.964, 0.952, 10.699], [2.837, 7.674, 9.862], [5.802, 4.573, 12.028], [7.817, 4.798, 7.955], [1.103, 2.211, 12.322], [1.522, 1.25, 6.205], [5.402, 3.393, 7.698], [4.64, 0.647, 6.336], [6.564, 9.202, 12.842], [2.52, 8.545, 5.385], [4.319, 4.483, 9.74], [1.077, 5.396, 6.685], [4.735, 0.056, 9.362], [9.558, 6.74, 7.917], [8.636, 4.002, 6.799], [9.584, 0.696, 9.065], [3.924, 7.35, 11.034], [3.071, 0.876, 6.091], [10.462, 2.067, 8.558], [3.812, 8.414, 12.265], [1.223, 8.393, 13.282], [7.6, 7.05, 9.393], [3.102, 0.712, 13.112], [9.346, 5.417, 11.737], [7.961, 9.427, 10.464], [10.474, 8.232, 12.304], [6.79, 8.301, 10.025], [1.106, 8.886, 6.102], [7.987, 5.854, 12.484], [4.436, 5.568, 5.703], [0.708, 10.421, 5.642], [0.304, 2.821, 9.943], [4.964, 9.688, 5.702], [10.241, 6.297, 6.497], [1.336, 2.779, 5.599], [7.882, 9.226, 13.792], [4.339, 4.513, 11.354], [5.775, 9.325, 9.297], [1.779, 1.553, 13.593], [9.292, 10.398, 10.483], [3.546, 5.892, 11.656], [9.218, 5.116, 10.148], [2.011, 4.146, 6.231], [9.296, 1.239, 11.488], [1.316, 8.785, 7.729], [4.153, 4.334, 8.183], [5.478, 1.7, 13.588], [5.995, 3.208, 6.174], [0.04, 7.7, 5.719], [4.352, 5.691, 7.324], [10.44, 9.339, 11.061], [7.524, 8.419, 15.17], [7.597, 3.036, 6.068], [9.241, 5.176, 5.83], [3.14, 10.154, 9.345], [10.292, 2.545, 11.472], [6.598, 5.378, 13.207], [9.753, 3.099, 7.54], [8.293, 0.276, 14.005], [5.626, 4.54, 5.309], [3.855, 8.33, 7.624], [4.02, 8.399, 5.994], [4.667, 7.1, 5.258], [5.421, 1.825, 5.57], [1.115, 1.322, 7.75], [5.569, 7.413, 10.791], [2.792, 3.655, 7.585], [5.012, 0.698, 7.92], [2.661, 8.774, 8.646], [3.067, 4.83, 5.19], [3.648, 3.147, 11.86], [8.626, 5.834, 8.885], [2.92, 7.552, 19.273], [4.43, 9.167, 14.665], [2.682, 1.249, 23.64], [5.553, 7.658, 17.134], [4.512, 8.736, 19.621], [9.685, 4.769, 19.775], [7.932, 7.646, 23.214], [2.68, 5.06, 22.118], [0.931, 7.648, 23.216], [0.932, 2.396, 23.216], [7.932, 6.173, 21.826], [2.746, -0.489, 20.014], [0.931, 8.898, 21.631], [2.648, 0.006, 16.125], [0.932, 0.925, 21.826], [6.182, 6.502, 23.64], [0.932, 3.648, 21.633], [6.255, 6.052, 18.313], [9.679, 8.94, 23.587], [0.867, 2.028, 17.7], [2.688, 4.716, 20.035], [4.503, 5.022, 17.961], [9.68, 1.249, 23.639], [9.458, -0.455, 19.891], [4.432, 7.646, 23.217], [7.93, 0.924, 21.825], [6.101, 0.811, 18.264], [6.181, 5.06, 22.118], [7.533, 4.481, 17.888], [6.136, 0.126, 16.211], [4.478, 1.945, 17.433], [6.179, 4.823, 20.008], [2.681, 6.5, 23.642], [0.971, -0.481, 18.274], [6.18, -0.189, 22.115], [9.681, 6.5, 23.641], [7.939, 1.864, 17.858], [9.764, 7.476, 19.856], [4.429, 3.646, 21.634], [1.034, 8.491, 19.516], [7.931, 8.897, 21.63], [2.39, 8.932, 14.818], [4.429, 8.896, 21.632], [6.184, -0.382, 20.012], [2.679, 8.941, 23.59], [2.68, -0.189, 22.116], [0.932, 6.174, 21.827], [9.681, -0.188, 22.114], [6.181, 1.25, 23.64], [6.18, 3.692, 23.592], [9.738, 2.281, 19.662], [6.15, 7.482, 19.766], [7.931, 2.396, 23.216], [4.431, 0.924, 21.827], [4.432, 10.017, 18.128], [4.431, 6.173, 21.83], [7.929, 3.647, 21.633], [2.678, 3.691, 23.593], [7.911, 3.3, 19.508], [9.682, 5.061, 22.117], [8.028, 8.471, 19.603], [2.533, 7.329, 15.784], [9.663, 4.872, 16.358], [2.694, 0.629, 18.137], [4.365, 3.596, 19.447], [9.681, 3.69, 23.589], [2.762, 2.249, 19.448], [9.753, 0.725, 18.251], [6.182, 8.942, 23.589], [1.045, 3.406, 19.485], [9.782, 5.976, 18.119], [4.431, 2.396, 23.217], [1.269, 4.636, 17.852], [2.695, 6.284, 17.588], [5.183, 8.277, 13.36], [9.109, 8.454, 13.146], [6.907, 4.515, 14.514], [10.392, 6.651, 11.844], [7.541, 9.596, 17.947], [6.607, 8.939, 16.547], [6.069, 2.343, 19.609], [9.753, 3.905, 12.211], [8.067, 7.022, 18.02], [5.672, 6.646, 13.684], [8.014, 3.628, 15.974], [9.639, 2.441, 15.193], [9.651, -0.093, 16.418], [0.754, 0.389, 14.16], [0.823, 3.458, 16.091], [9.692, 0.713, 14.926], [4.446, 1.624, 12.238], [0.76, 7.247, 17.886], [4.426, 1.009, 15.316], [2.248, 2.568, 14.759]]}, "run_times": ["melt and quench of 2 cells with the learned potential PET-MAD, 64 runs (166 atoms): 2,081 to 5,269 s each on 4 vCPUs (AMD EPYC, Intel Xeon).", "r²SCAN relaxation, 128 runs (166 atoms): 111 to 739 s each on 16 vCPUs (AMD EPYC, Intel Xeon).", "HSE06 single point, 4 runs (166 atoms): 415 to 2,049 s each on 16 vCPUs (AMD EPYC, Intel Xeon)."]}